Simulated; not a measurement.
{"property": "core-level binding energies and their shifts (XPS)", "surface": "Ge(100)-(2×1), with one H on each dimer atom", "species": "O2 (oxygen), after a reaction on the surface. 2 of its O are each bonded to 1 Ge of the surface. It has gone into one of the slab's bonds. Within the slab 1 Ge–Ge bond opened.", "structure_from": "r²SCAN+rVV10 in our DFT code relaxed it, after a search with a learned potential. That search was for the whole adsorbate and met this product on the way, so other products may lie lower, and the barrier to it wasn't calculated. In that functional it lies at -1.29 eV from the clean slab and the free adsorbate.", "series": ["Core levels of the products of the adsorption of light diatomic gases on Ge(100)-(2×1), with one H on each dimer atom, changing the molecule", "Core levels of the products of the adsorption of oxidants on Ge(100)-(2×1), with one H on each dimer atom, changing the oxidant", "Core levels of the products of the adsorption of O2 on H-ended (100) faces, changing the semiconductor", "Core levels of the products of the adsorption of O2 on H-ended Ge, changing the face", "Core levels of the products of the adsorption of O2 on Ge(100), changing how the surface is ended"], "slab": "The slab was cut from the bulk crystal, with 7 atomic layers and an H-capped back. The lowest 2 layers and their H are held. Here its cell has 56 Ge, 24 H and 2 O in all, on 1.28 nm², which makes 0.78 of the added species per nm².", "definition": "A binding energy is the energy that takes one electron out of that atom's core shell, with the other electrons relaxed and the nuclei held, as in the main line of an X-ray photoelectron spectrum (XPS). It counts from the clean face's vacuum level, with the substrate's own lines held where they are on the clean face, as spectra are aligned in practice. A measured spectrum counts from the sample's Fermi level, and so lies several eV lower, so it's the distances between the lines here, the substrate's included, that compare with one. A shift is this line less the other, so that a positive one is a higher binding energy. Its initial-state part is the change in the depth of the shell's Kohn–Sham level without a hole, and its final-state part is the rest, which is negative where the hole is better screened. Satellites, multiplets and vibrations are left out.", "method": "Plane-wave PAW DFT in VASP 6.6.1, in r²SCAN, HSE06 and PBEsol, all on that one structure, with a cutoff of 450 eV, real-space projectors, Gaussian smearing of 0.05 eV, a shifted 2×2 mesh, and the Coulomb kernel cut off across the vacuum. The PAW files are Ge_d, H and O. Each energy is the difference of two self-consistent total energies, with and without the hole (ΔSCF). The hole is spherical and has no spin, and the rest of the core is frozen. The runs have no spin. The electron leaves the slab. Our own classical correction turns the thin slab, with a hole in every cell, into a thick solid with one hole. It treats the hole as a charge in a layered dielectric (after Komsa and Pasquarello, Phys. Rev. Lett. 110, 095505, 2013), whose permittivity is the slab's own answer to a field in r²SCAN. With a hole the bands' fillings are held, with few or no empty bands, so VASP's warnings of too few bands and of their order are expected. The energy is minimised until a step gains under 3 meV, or for at most 16 steps (twice, if those still gain over 30), in PBEsol from the ground state's orbitals, and then in each other functional from the last one's. That aims at the state which grows out of the ground state, though where the hole pulls an empty level down, electrons can drift into it. Ge's 3d shell is in the valence, so a hole in its 3p shell stands in for one in 3d. HSE06 took one point of that mesh, plus r²SCAN's change from there to the whole mesh. Charges are Bader's, from critic2, and count the hole's own. They're only a rough guide to a shift, since a hole makes its atom's basin swell, and the border between two atoms of one element moves easily. So a species' gain of Bader electrons overstates what the hole draws from the slab, most of all where its atom is bonded to the surface. A bond here is a distance within about 0.4 Å of the sum of two covalent radii.", "scale": "The calculation gives only differences, so each functional is made to match one measured line of each element, which no shift depends on: O 1s at 539.9 eV in H2O gas (as given by Ozaki et al., 2016); Ge 3d5/2 at 36.85 eV in GeH4 gas (our estimate from the unresolved doublet's 36.9 eV in Perry and Jolly, 1973, on a later calibration).", "known_errors": "Our lab check was on bare and ended faces of Si, Ge, diamond and SiC, small organic molecules on Si and Ge, and bare III–V faces. r²SCAN missed 31 measured shifts between two lines of one element in one sample by 0.12 eV on average, or 25% of their mean size (HSE06 by 0.12 eV and PBEsol by 0.14 eV), and by 0.6 at most, and had the right sign in 24 of the 25 of 0.2 eV or more. It missed 6 distances between lines of unlike elements by 0.17 eV on average, or 0.06% (HSE06 by 0.16 eV and PBEsol by 0.24 eV), and by 0.3 at most. In a change of those from one species or surface to another it missed by 0.23 eV, or 25% of the changes' mean size. That met our own marks. On the molecules by which we chose the PAW files, r²SCAN's shifts differed on average from those of all-electron PySCF, whose whole core relaxes, by 0.03 eV for O (2%; 8 molecules; 0.05 eV in the final-state part alone) and 0.04 eV for Ge (1%; 5 molecules; 0.10 eV in the final-state part alone). In tests on a few insulators and semiconductors, a line moved by 0.03 eV on average and 0.16 at most with the holes twice as far apart, at the same coverage (21 holes, in PBEsol); by 0.03 eV on average and 0.10 at most with a thicker slab (9 holes, in PBEsol); by 0.01 eV on average and 0.08 at most with a finer k-mesh (15 holes, in PBEsol); by 0.03 eV on average and 0.13 at most with a cutoff of 600 eV and exact projectors (9 holes, in r²SCAN). No shift of a surface species from a free molecule was checked against measurements, and such a one also has the error of the face's vacuum level. The lines are for this coverage, and include the field of the species in the other cells. In three PBEsol tests outside metals, a quarter of the coverage moved a line by 0.14 to 0.37 eV, or 14 to 27% of the species' change to the vacuum level. A line also depends on its structure: bonds 0.02 Å shorter moved one molecule's Hf 4f by 0.22 eV.", "substrate": {"about": "Its own lines are of a hole on one atom near the clean slab's middle, which is only 4 Å under its outermost atoms, moved by their initial-state shifts to the mean of that element's atoms there.", "binding_energy_eV": {"Ge 3d5/2": {"r²SCAN": 33.66, "HSE06": 33.71, "PBEsol": 33.7}}, "standard_deviation_of_those_atoms'_levels_in_r²SCAN_eV": {"Ge": 0.12}, "electronic_permittivity_in_the_slab's_middle_in_r²SCAN": 15.8, "change_of_the_vacuum_level_from_the_clean_face's_in_r²SCAN_eV": 0.25}, "lines": [{"line": "O 1s", "atom": "O1", "which_is": "O in O2, bonded to O, and to Ge of the surface", "atoms_like_it_with_itself": 2, "bond_lengths_ang": {"O": [1.47], "surface Ge": [1.83]}, "height_over_the_clean_face's_outermost_heavy_atom_ang": 1.3, "doubt": "Its energy was slow to settle, probably as electrons drifted into a level that the hole pulls down. So every functional's value may include some or all of that transfer, and a measured line may be split, or lie higher. ", "binding_energy_eV": {"r²SCAN": 535.88, "HSE06": 535.96, "PBEsol": 535.95}, "shifts": [{"from": "free H2O's O bonded to 2 H", "eV": {"r²SCAN": -4.02, "HSE06": -3.94, "PBEsol": -3.95}, "initial-state_part_in_r²SCAN_eV": 1.0, "final-state_part_in_r²SCAN_eV": -5.02}], "in_r²SCAN": {"bader_charge_without_and_with_the_hole_e": [-0.62, -0.39], "species'_gain_of_bader_electrons_with_the_hole": 0.61, "range_of_the_like_atoms'_initial-state_shifts_from_this_one_eV": [0.0, 0.1], "correction_for_the_hole's_images_already_included_eV": 2.25}}, {"line": "Ge 3d5/2", "atom": "Ge2", "which_is": "surface Ge bonded to H and 2 Ge, and to O of the species", "atoms_like_it_with_itself": 2, "bond_lengths_ang": {"H": [1.54], "Ge": [2.43, 2.45], "species O": [1.83]}, "height_over_the_clean_face's_outermost_heavy_atom_ang": 0.1, "binding_energy_eV": {"r²SCAN": 34.33, "HSE06": 34.41, "PBEsol": 34.3}, "shifts": [{"from": "the substrate's own line", "eV": {"r²SCAN": 0.68, "HSE06": 0.7, "PBEsol": 0.6}, "initial-state_part_in_r²SCAN_eV": 0.22, "final-state_part_in_r²SCAN_eV": 0.46}], "in_r²SCAN": {"bader_charge_without_and_with_the_hole_e": [0.9, 0.76], "correction_for_the_hole's_images_already_included_eV": 2.17}}], "agreement_of_the_functionals": {"shifts_whose_sign_they_agree_on": 2, "shifts_whose_sign_they_disagree_on": 0, "their_mean_span": "0.09 eV, or 4% of the shifts' mean size"}, "clean_face's_top_atoms'_binding_energies_in_r²SCAN_eV": ["Ge bonded to H and 3 Ge, 0.0 Å deep: 33.81", "Ge bonded to 4 Ge, 1.3 Å deep: 33.65"], "structure": {"about": "In Å, with z along the outward normal. The atoms with lines are numbered, and the rest of the species and the slab's nearest atoms follow.", "cell_ang": [[11.313, 0.0, 0.0], [0.0, 11.313, 0.0], [0.0, 0.0, 21.0]], "atoms": ["O1 0.00 0.00 0.00", "Ge2 0.90 -1.10 -1.15", "O -1.36 -0.01 -0.56", "H 1.81 -1.93 -0.22", "Ge -2.01 1.58 -1.19", "Ge 2.24 0.36 -2.56", "Ge -0.66 -2.45 -2.47", "H -2.60 2.34 0.01", "Ge -3.49 0.26 -2.57", "Ge -4.34 -1.63 -1.27"]}, "run_times": ["the ground state of a slab in VASP, in PBEsol and then r²SCAN, with its answer to a field (82 atoms): 1,021 s on 16 vCPUs (AMD EPYC).", "the ground state of a slab in VASP, in PBEsol and then r²SCAN and then HSE06 (82 atoms): 2,271 s on 16 vCPUs (AMD EPYC).", "a core hole of a slab in VASP, in PBEsol and then r²SCAN, 2 runs (82 atoms): 510 to 724 s each on 16 vCPUs (AMD EPYC, Intel Xeon).", "a core hole of a slab in VASP, in PBEsol and then r²SCAN and then HSE06, 2 runs (82 atoms): 1,213 to 1,942 s each on 16 vCPUs (AMD EPYC, Intel Xeon)."]}